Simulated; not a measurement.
{"formula": "Na2CdPuS4", "space_group": "P2/m", "property": "magnetic ground state among collinear orders", "method": {"name": "r²SCAN", "program": "dft", "known_error": "On compounds of Ce, Yb and the actinides in our tests, it told rightly whether a magnet has a net moment or is an antiferromagnet in 29 of 41, and gave moments to 30 of 43 that have no magnetic order."}, "notes": ["The moments are spins alone, and a site's is that within a sphere whose radius is about 0.4 of its atom's shortest bond.", "A label such as S1 counts that element's sites, in the structure's order.", "The values with spin–orbit coupling rest on a further run, with no atom moved and the spins started along c. All the others leave it out. A small change in an actinide's spin doesn't show that the coupling matters little.", "A partly filled 5f shell has several states in r²SCAN, and a calculation can end in one that is up to 0.1 eV per atom above the lowest, with another gap and another ranking of the magnetic orders.", "The moments on plutonium are the spins alone, without the orbital moment, which opposes the spin and is usually as large or larger. The real moments on plutonium, and their order, may be quite different, or they may vanish. With five 5f electrons plutonium's real moment is about 1 μB at most, and with six it is zero, so a larger spin here doesn't mean a larger real moment.", "This is the lowest state found from 11 collinear starts.", "r²SCAN puts the filled 5f levels of plutonium too high and the empty ones too low, so the real gap may be much wider than r²SCAN's."], "values": {"magnetic_order": "antiferromagnetic", "kind_of_order_is_decided_in_this_method": null, "net_moment_μB_per_formula_unit": 0.0, "site_moments_μB": {"Pu": [4.02, -4.02], "S1": [0.07, -0.07]}, "with_spin_orbit": {"sizes_of_spin_moments_μB": {"Pu": 3.81}}, "without_it_on_the_same_k_points": {"sizes_of_spin_moments_μB": {"Pu": 4.02}}, "list_of_orders": null}, "structure": {"cell": {"a": 6.711, "b": 3.986, "c": 7.032, "beta": 109.23}, "sites": [["Na", "1a", 0, 0, 0], ["Na", "1e", 0.5, 0.5, 0], ["Cd", "1f", 0, 0.5, 0.5], ["Pu", "1g", 0.5, 0, 0.5], ["S", "2m", 0.246, 0, 0.7244], ["S", "2n", 0.2652, 0.5, 0.2685]], "relaxed_in": "r²SCAN", "starting_structure": "a calculated one from the Alexandria database"}, "ground_state": {"method": "r²SCAN", "program": "dft", "energy_above_hull_meV_per_atom": 34}, "notes_on_the_results": {"notes": ["A run with spin–orbit coupling can settle in several states, so it was started both afresh and from the saved density of a run without the coupling. The start from the density gives the values with the coupling, since it ended 26 meV per Pu atom below the fresh start, which had a gap of 0.75 eV. These starts can't rule out a still lower state. Each run that read the density was on the DFT code, and its time includes a repeat of the run that saved it.", "Spins are opposed in all of the Pu–Pu pairs at 3.99 Å. The spins form alternating (110) layers, 3.4 Å apart.", "The runs that ranked the magnetic orders may have filled the f orbitals differently, so their differences in energy aren't given. Another order may be as low or lower, so the one that is given isn't established."]}}